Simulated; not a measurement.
{"formula": "Ba2FeNbO6", "space_group": "P6_3/mmc", "property": "magnetic ground state among collinear orders", "method": {"name": "r²SCAN+U (U = 2.5 eV on Fe)", "program": "dft", "known_error": "On oxides and halides with a U in our tests, it told rightly whether a magnet has a net moment or is an antiferromagnet in 158 of 184, missed measured ordered moments by 0.3 μB on average, and gave an order to 10 of 11 that really have none. Its competing phases and elements may have used any of our builds. Put on one zero, their energies agreed within 0.13 meV per atom in nine of ten, but about one magnetic run in fifty ended in another state."}, "notes": ["The moments are spins alone, and a site's is that within a sphere whose radius is about 0.4 of its atom's shortest bond.", "A label such as O2 counts that element's sites, in the structure's order.", "In our tests on oxides, the gap in r²SCAN with a U missed measured ones by 0.5 eV on average, and was about as often too wide as too narrow."], "caution": "Some of these results are doubtful; see the notes after them.", "values": {"magnetic_order": "antiferromagnetic", "kind_of_order_is_decided_in_this_method": true, "net_moment_μB_per_formula_unit": 0.0, "site_moments_μB": {"Fe": [3.95, -3.95], "O2": [0.28, -0.28], "O3": [0.07, -0.07]}, "list_of_orders": [{"order": "the ground state's order (spins opposed in none of the Fe–Fe pairs at 2.58 Å, 2/3 at 5.78 Å and none at 6.93 Å)", "energy_meV_per_magnetic_atom": -2.7}, {"order": "spins opposed in none of the Fe–Fe pairs at 2.58 Å, 2/3 at 5.78 Å and all at 6.93 Å", "energy_meV_per_magnetic_atom": -2.5}, {"order": "spins opposed in none of the Fe–Fe pairs at 2.58 Å, none at 5.78 Å and all at 6.93 Å", "energy_meV_per_magnetic_atom": -0.7}, {"order": "spins opposed in all of the Fe–Fe pairs at 2.58 Å, 2/3 at 5.78 Å and none at 6.93 Å", "energy_meV_per_magnetic_atom": -0.5}, {"order": "parallel spins", "energy_meV_per_magnetic_atom": 0}]}, "structure": {"cell": {"a": 5.782, "c": 19.003}, "sites": [["Ba", "2a", 0, 0, 0], ["Ba", "2c", "1/3", "2/3", 0.25], ["Ba", "4f", "1/3", "2/3", 0.6412], ["Fe", "4e", 0, 0, 0.1822], ["Nb", "4f", "1/3", "2/3", 0.0634], ["O", "6g", 0.5, 0, 0], ["O", "6h", 0.8461, 0.6922, 0.25], ["O", "12k", 0.1709, 0.3418, 0.1199]], "relaxed_in": "r²SCAN+U (U = 2.5 eV on Fe)", "starting_structure": "a calculated one from the Materials Project"}, "ground_state": {"method": "r²SCAN+U", "program": "dft", "energy_above_hull_meV_per_atom": 26}, "notes_on_the_results": {"notes": ["By their coarse meshes of k-points, the list's energies can be several meV off.", "The crystal lies 26 meV per atom above another structure of this formula, one from the Materials Project in space group Fm-3m.", "Spins are parallel out to 2.58 Å, and opposed in 2/3 of the Fe–Fe pairs at 5.78 Å and in 2/3 at 6.33 Å. The spins form alternating (100) layers, 5.0 Å apart.", "This is the lowest state found from ten collinear starts. The list's distances and energies, per Fe, are from rougher runs with fewer k-points, on the structure relaxed from parallel spins. With the full k-points, and relaxed only where that promised a gain, this state lies 2.6 meV per Fe below parallel spins. Relaxing this order promised next to no gain, so its structure is the one to which the parallel start relaxed. The list leaves out further states, from −0.3 up."]}}